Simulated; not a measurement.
{"formula": "Ba2ZnAsN", "space_group": "P2_1/m", "property": "refractive index and optical absorption", "method": {"name": "r²SCAN+rVV10 by independent particles, moved to HSE06's gap, without excitons, local fields, phonons or spin–orbit coupling", "program": "dft", "known_error": "In our tests on 54 crystals with direct gaps over 1.2 eV, it missed the refractive index measured below the gap by 3% on average, while Abbe numbers were about a quarter too high, and absorption near the edge was often only half the measured."}, "notes": ["The onsets share the error of HSE06's gap. In our tests on 150 semiconductors to which it gave 1 to 4 eV, HSE06 missed the measured gap by 0.3 eV on average, and was up to about 1 eV too narrow in ionic ones."], "caution": "The crystal's structure or ground state is in some doubt; see the notes after the results.", "structure": {"cell": {"a": 7.117, "b": 4.17, "c": 9.127, "beta": 108.38}, "sites": [["Ba", "2e", 0.1846, 0.25, 0.379], ["Ba", "2e", 0.2083, 0.25, 0.9636], ["Zn", "2e", 0.5405, 0.25, 0.7502], ["As", "2e", 0.6603, 0.25, 0.3015], ["N", "2e", 0.8237, 0.25, 0.8279]], "relaxed_in": "r²SCAN+rVV10", "starting_structure": "a calculated one from the Alexandria database"}, "values": {"refractive_index_at_long_wavelengths": 2.81, "electronic_permittivity": 7.89, "refractive_index_at_589_nm": 3.74, "refractive_index_at_589_nm_by_polarisation": {"at 3° from c": 3.29, "nearly perpendicular to the bc plane": 3.74, "along b": 4.16}, "birefringence_at_long_wavelengths": 0.439, "birefringence_at_589_nm": 0.868, "abbe_number": null, "onset_of_direct_absorption_at_1_per_μm_eV": 1.67, "onset_above_band_gap_eV": 0.35, "onset_of_direct_absorption_at_10_per_μm_eV": 2.11, "direct_absorption_at_589_nm_per_μm": 9.2, "efficiency_of_an_ideal_solar_cell_0.5_μm_thick_by_direct_absorption_percent": 22.8}, "ground_state": {"method": "r²SCAN+rVV10", "program": "dft", "energy_above_hull_meV_per_atom": 0, "magnetic_order": "none"}, "notes_on_the_results": {"notes": ["Every transition is moved up by 0.47 eV, which makes the least direct gap 1.38 eV, as in HSE06. The band gap in HSE06 is 1.32 eV, and without phonons nothing is absorbed between the two.", "The transition across r²SCAN+rVV10's least direct gap, at Γ, is forbidden or nearly so: its Kane energy 2|p|²/m is under 0.01 eV. The first transition at that point whose mean Kane energy is 1 eV or more lies 0.56 eV higher.", "Some polarisation reaches 1 per μm at 1.54 eV, and at 2.06 eV all of them do, a spread of 0.52 eV. The first polarisation lies along b and the last at 49° from c, 90° apart.", "Up to 8 eV, the mean ε₂, smoothed, has peaks of 8.1 at 3.2 eV, 7.7 at 4.7 eV and 7.3 at 6.0 eV.", "Light of 589 nm lies above the direct gap, so the index there is the real part of a complex one, which we haven't tested and which can change fast with the wavelength. The mean index doesn't rise from 656 nm to 486, where it is 3.37 and 3.32, so it has no Abbe number.", "Sunlight (AM1.5G) offers 35.4 mA/cm² above the band gap of 1.32 eV, of which a film 500 nm thick on a mirror, with no reflection at its front, absorbs 24.4 by direct transitions. With only the radiative loss of a perfect absorber with that gap, a film's efficiency would be 22.8%.", "The remaining notes are on the crystal's structure and ground state.", "At its size, the gap in r²SCAN+rVV10 is typically 20 to 40% too narrow, by our tests, and can be under half the real one."]}, "run_times": {"this_property": ["HSE06 single point with band energies (10 atoms, 70 k-points, bands at 10 k-points): 34 s on 16 vCPUs (AMD EPYC).", "r²SCAN+rVV10 single point with independent-particle optics, 2 runs (10 atoms, 120 k-points): 42 s (1 k-point for the optics, 36 empty bands) and 22 min (67 empty bands) on 4 vCPUs (AMD EPYC).", "Together these used 1.7 vCPU-hours."]}}